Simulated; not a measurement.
{"formula": "Cs3SbS3", "space_group": "P2_13", "property": "orbital make-up of the electronic states", "method": {"name": "r²SCAN+rVV10, with Löwdin's projections of the states", "program": "our DFT code", "known_error": "In our tests on 61 crystals, our DFT code and VASP agreed within 0.05 eV on a centre and 1 point on a share nine times in ten, but another choice of orbitals often changes a share by 10 to 60% of itself, and typically moves a centre by 0.1 eV, or by 0.3 for an early metal's d and 0.7 for a metal's p."}, "notes": ["Our DFT code projects the states on free atoms' orbitals, made orthogonal by Löwdin's method, and our own script averages over energy, so counts and shares are approximate.", "A shell's centre is the mean energy of the middle 80% of its filled states, over all its element's atoms, and its marks are the means around their 10% and 90% points. Its count includes its share of the bonds, so a formally empty shell has one too.", "Energies are from the valence-band top, and states are counted down to −17 eV. A shell may have gaps between its marks, so its centre is a mean and needn't be a level. Weight in a distant band can pull a mark far out, and the centre too.", "The shares of the highest filled and the lowest empty state are means over any states that are degenerate with them. Those within 0.3 eV can differ, since a flatter band nearby can outweigh that state.", "The rest of the states lies in shells that aren't named, such as most elements' outer s, or in no orbital, as between the atoms. At the lowest empty state it is so large that the named shells are a poor description. Most metals' empty p shells aren't projected on, so their neighbours' counts and shares take in part of that weight.", "The empty d shell of Cs isn't projected on, so the other atoms' shares take in part of that weight.", "These states are calculated without spin–orbit coupling, which would split Cs 5p and Sb 5p.", "The remaining notes are on the crystal's structure and ground state.", "The gap in r²SCAN+rVV10 is typically 20 to 30% too narrow, by our tests."], "caution": "The crystal's structure or ground state is in some doubt; see the notes after the results.", "values": {"filled_shells": {"Cs 5p": {"electrons_per_atom": 6.0, "centre_eV": -7.9, "lower_mark_eV": -8.4, "upper_mark_eV": -7.3}, "Sb 5s": {"electrons_per_atom": 1.7, "centre_eV": -8.33, "lower_mark_eV": -12.7, "upper_mark_eV": -2.5}, "Sb 5p": {"electrons_per_atom": 2.7, "centre_eV": null, "lower_mark_eV": null, "upper_mark_eV": -1.0}, "S 3p": {"electrons_per_atom": 5.0, "centre_eV": -1.19, "lower_mark_eV": -3.8, "upper_mark_eV": -0.2}}, "shares_within_0.3_eV_of_the_valence_band_top_percent": {"S 3p": 73, "Sb 5p": 12, "Sb 5s": 8, "the rest": 7}, "shares_within_0.3_eV_of_the_conduction_band_bottom_percent": {"Sb 5p": 30, "S 3p": 26, "Sb 5s": 6, "the rest": 38}, "shares_of_the_highest_filled_state_percent": {"S 3p": 74, "Sb 5p": 12, "Sb 5s": 7, "the rest": 6}, "shares_of_the_lowest_empty_state_percent": {"Sb 5p": 29, "S 3p": 22, "Sb 5s": 4, "the rest": 44}}, "structure": {"cell": {"a": 10.214}, "sites": [["Cs", "4a", 0.0595, 0.0595, 0.0595], ["Cs", "4a", 0.5636, 0.5636, 0.5636], ["Cs", "4a", 0.8197, 0.8197, 0.8197], ["Sb", "4a", 0.279, 0.279, 0.279], ["S", "12b", 0.0515, 0.2582, 0.3467]], "relaxed_in": "r²SCAN+rVV10", "starting_structure": "a calculated one from the Materials Project"}, "ground_state": {"method": "r²SCAN+rVV10", "program": "our DFT code", "energy_above_hull_meV_per_atom": 0, "magnetic_order": "none"}, "notes_on_the_results": {"notes": ["Part of Sb 5p lies far down, among the s bands, which pull its lower mark down to −11.1 eV, and can pull its centre too, which comes out at −3.42 eV, so neither is given as a value.", "The highest energy at which Cs 5p holds most of the states is −7.34 eV, and the next band begins 0.20 eV above that.", "The remaining notes are on the crystal's structure and ground state.", "Learned potentials relaxed some other structures of this formula and put them higher, and DFT didn't calculate them, so one may still be lower."]}, "run_times": {"this_property": ["Our DFT code, r²SCAN+rVV10 single point with density of states (28 atoms, 3×3×3 k-mesh, 6×6×6 k-mesh for the density of states): 2.1 min on 16 vCPUs (AMD EPYC)."]}}